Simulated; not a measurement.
{"material": "amorphous Hf₆₃Ta₃₇ oxide", "family": "amorphous high-κ oxides", "design": {"base": "Ta", "second": "Hf", "second_percent": 63, "third": null, "third_percent": 0, "fourth": null, "fourth_percent": 0, "nitrogen": 0}, "nominal_atomic_percent": {"Hf": 19.78, "O": 68.6, "Ta": 11.62}, "method": "The learned potential PET-MAD-S 1.6 cooled 6 melts of about 102 atoms (starting temperature 4400 to 4500 K) at 97 to 99 K/ps, with its pressure corrected to DFT's, to 45% of their starting temperature, and then to 300 K in a few ps. r²SCAN+rVV10 then relaxed each glass's atoms and volume at 0 K. Springs kept the hot anions from pairing. So fast a quench leaves more disorder than a real glass has, and the composition may really crystallise or unmix. VASP then calculated the cells in r²SCAN+rVV10 at one k-point, without spin. A cell counts as relaxed if no force is over 0.15 eV/Å. A learned potential proposes how the ions follow a strain or a field, and directions in which it slides are pinned. That can leave one cell's modulus a fifth too high. The moduli are Voigt's averages, an upper bound. Neighbours are counted within 1.32 times the cation's usual distance to its three nearest anions, and their means are over the cations. The mean bond length averages each kind of bond's median. The formation energy is from the elements' crystals and molecules, whose runs had their own cutoff and k-meshes, with no correction. The electrons' responses are plain r²SCAN's. The spectrum is of independent electrons on a finer mesh, with the empty bands raised by HSE06's shift. Tauc's line is fitted where α is 30,000 to 200,000 per cm, and no gap is given where it ends well below the cells' lowest transitions. The index is at 633 nm, from ε∞ in a finite field, with that spectrum's dispersion.", "check_against_measurements": {"summary": "Against measurements on dense films and bulk glasses of oxides and oxynitrides, this method's mean error, and its root-mean-square error in a change, were: density 1% low and 5% (45 cases); Young's modulus 18% low and 21% (29 cases); index 1% high and 3% (34 cases); dielectric constant κ 3% low and 37% (76 cases); Tauc gap 13% low and 23% (31 cases, and 1 with no value). Over amorphous materials of all sorts, they were 1% high and 2% for 50 bond lengths, and 1% high and 13% for 53 coordination numbers. No formation energy or thermal conductivity was compared.", "properties": {"density": {"bar": "met", "least_change_taken_as_resolved": "12%"}, "Young's modulus": {"bar": "missed, with an error in a change of 21% (23% among films), against a bar of 11% and 64% for predicting no change", "least_change_taken_as_resolved": "26%"}, "refractive index": {"bar": "missed, with an error in a change of 4.1% among films, against a bar of 3.5% and 19% for predicting no change", "least_change_taken_as_resolved": "7%"}, "dielectric constant κ": {"bar": "missed, with an error in a change of 37% (45% among films), against a bar of 15% and 90% for predicting no change", "least_change_taken_as_resolved": "57%"}, "Tauc gap": {"bar": "missed, with an error in a change of 23%, against a bar of 9% and 39% for predicting no change", "least_change_taken_as_resolved": "26%"}, "mean bond length": {"bar": "missed, with an error in a change of 2.7% among films, against a bar of 2% and 22% for predicting no change", "least_change_taken_as_resolved": "4%"}, "mean coordination number": {"bar": "missed, with an error in a change of 13% (15% among films), against a bar of 10% and 69% for predicting no change", "least_change_taken_as_resolved": "17%"}}}, "density_g_per_cm3": {"mean": 8.937, "standard_error": 0.129, "cells": 6}, "youngs_modulus_gpa": {"mean": 136.321, "standard_error": 9.666, "cells": 6}, "refractive_index": {"mean": 2.139, "standard_error": 0.016, "cells": 4}, "static_dielectric_constant": {"mean": 20.059, "standard_error": 0.596, "cells": 4}, "tauc_gap_ev": {"mean": 4.712, "standard_error": 0.059, "cells": 4}, "mean_coordination": {"mean": 6.286, "standard_error": 0.072, "cells": 6}, "mean_bond_length_angstrom": {"mean": 2.065, "standard_error": 0.004, "cells": 6}, "formation_energy_ev_per_atom": {"mean": -3.452, "standard_error": 0.007, "cells": 6}, "reuss_lower_bound_on_youngs_modulus_gpa": 124.588, "neighbours": {"Hf": {"O": {"number": 6.55, "median_distance_angstrom": 2.111}}, "O": {"Hf": {"number": 1.871, "median_distance_angstrom": 2.111}, "Ta": {"number": 1.002, "median_distance_angstrom": 1.979}}, "Ta": {"O": {"number": 5.847, "median_distance_angstrom": 1.979}}}, "spectrum": {"note": "Near and below the gap it includes the defect states that so fast a quench leaves.", "photon_energy_ev": [3.7, 4.2, 4.7, 5.2, 5.7, 6.2, 6.7, 7.2, 7.7], "epsilon_2": [0.0, 0.0, 0.019, 0.339, 1.155, 2.509, 3.97, 4.826, 5.203]}, "notes_on_the_results": {"remarks": ["HSE06's highest filled and lowest empty levels at Γ, which may be a defect's, lie 4.84, 4.78, 4.79, 4.52 eV apart in the cells. It puts the six levels on each side of the gap 1.08 eV further apart, on average, than r²SCAN does.", "Tauc's line is fitted to the cells' mean r²SCAN spectrum of independent electrons, raised by that much, where α is 30,000 to 200,000 cm⁻¹. α first reaches 10,000 cm⁻¹ at 5.00 eV and 100,000 cm⁻¹ at 5.60 eV.", "The cells' own indices are 2.143, 2.094, 2.148, 2.170, and those cells' mean density is 9.072 g/cm³."]}, "run_times": ["melt and quench on the learned potential PET-MAD-S 1.6 (with VASP's single points, to correct its pressure), 3 runs (102 atoms): 7,140 to 12,522 s each on 4 vCPUs (AMD EPYC).", "r²SCAN+rVV10 relaxation in VASP, 6 runs (102 atoms): 361 to 688 s each on 16 vCPUs (AMD EPYC, Intel Xeon).", "r²SCAN response to a field in VASP, 4 runs (102 atoms): 1,152 to 4,706 s each on 16 vCPUs (AMD EPYC, Intel Xeon).", "r²SCAN+rVV10 force constants in VASP, 4 runs (102 atoms): 491 to 785 s each on 16 vCPUs (AMD EPYC, Intel Xeon).", "r²SCAN+rVV10 elastic constants in VASP, 6 runs (102 atoms): 1,075 to 1,514 s each on 16 vCPUs (AMD EPYC, Intel Xeon).", "HSE06 levels in VASP, 4 runs (102 atoms): 180 to 518 s each on 16 vCPUs (AMD EPYC, Intel Xeon).", "r²SCAN optical spectrum in VASP, 4 runs (102 atoms): 458 to 1,130 s each on 16 vCPUs (AMD EPYC, Intel Xeon).", "melt and quench on the learned potential PET-MAD-S 1.6, 3 runs (102 atoms): 5,418 to 5,987 s each on 4 vCPUs (Intel Xeon)."]}